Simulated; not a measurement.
{"material": "amorphous Ge₄₂S₂₄Te₂₂Se₁₂", "family": "infrared chalcogenide glasses", "design": {"base": "Ge", "second": "S", "second_percent": 24, "third": "Se", "third_percent": 12, "fourth": "Te", "fourth_percent": 22}, "nominal_atomic_percent": {"Ge": 42.0, "S": 24.0, "Se": 12.0, "Te": 22.0}, "method": "One cell of this glass, which learned potentials quenched from the melt and DFT then relaxed. One cell's values scatter about the glass's. The melts were cooled under a load, which was chosen to bring six trial glasses near their measured densities. So fast a quench leaves more disorder than a real glass has, and the composition may really crystallise or unmix. VASP then calculated the cells in r²SCAN+rVV10 at one k-point, without spin. A cell counts as relaxed if no force is over 0.15 eV/Å. A learned potential proposes how the ions follow a strain or a field, and directions in which it slides are pinned. That can leave one cell's modulus a fifth too high. The moduli are Voigt's averages, an upper bound. Neighbours are counted within 0.4 Å of the sum of their covalent radii but not across four-membered rings, and their means are over the atoms. The mean bond length averages each kind of bond's median. The formation energy is from the elements' crystals and molecules, whose runs had their own cutoff and k-meshes, with no correction. The electrons' responses are plain r²SCAN's. The spectrum is of independent electrons on a finer mesh, with the empty bands raised by HSE06's shift. Tauc's line is fitted where α is 100,000 to 400,000 per cm. The index is at 1550 nm, from that spectrum alone. The index leaves out the defects' absorption, below the Tauc gap or under 0.25 eV in r²SCAN. A nearly gapless cell's index can be a fifth from the others'.", "check_against_measurements": {"summary": "Against measurements on chalcogenide films and glasses, this method's mean error, and its root-mean-square error in a change, were: density 3% low and 4% (32 cases, and 1 with no value); Young's modulus 14% low and 20% (32 cases); index 7% high and 11% (18 cases); dielectric constant κ 4% high and 24% (8 cases, and 2 with no value); Tauc gap 22% low and 29% (27 cases). Over amorphous materials of all sorts, they were 1% high and 2% for 50 bond lengths, and 1% high and 13% for 53 coordination numbers. Between like materials the Tauc gap did no better than predicting no change. There were too few cases to judge dielectric constant κ. No formation energy or thermal conductivity was compared.", "properties": {"density": {"bar": "met", "least_change_taken_as_resolved": "10%"}, "Young's modulus": {"bar": "missed, with an error in a change of 20%, against a bar of 13% and 44% for predicting no change", "least_change_taken_as_resolved": "22%"}, "refractive index": {"bar": "missed, with an error in a change of 11%, against a bar of 3.5% and 22% for predicting no change", "least_change_taken_as_resolved": "13%"}, "mean bond length": {"bar": "missed, with an error in a change of 2.7% among films, against a bar of 2% and 22% for predicting no change", "least_change_taken_as_resolved": "4%"}, "mean coordination number": {"bar": "missed, with an error in a change of 13% (15% among films), against a bar of 10% and 69% for predicting no change", "least_change_taken_as_resolved": "17%"}}, "failed": {"Tauc gap, between like materials": "an error in a change of 29%, against a bar of 9% and 24% for predicting no change"}}, "atoms_in_the_cell": {"Ge": 42, "S": 24, "Se": 12, "Te": 22}, "density_g_per_cm3": 4.378, "youngs_modulus_gpa": 22.336, "mean_coordination": 2.9, "mean_bond_length_angstrom": 2.477, "formation_energy_ev_per_atom": -0.105, "refractive_index": 3.57, "tauc_gap_ev": 0.612, "bulk_modulus_gpa": 16.678, "shear_modulus_gpa": 8.747, "hse06_gap_between_levels_at_gamma_ev": 0.622, "failures": ["It gave no response to a field. Its ε∞ was very uneven or far too large, as a level in the gap can make it, and is left out."], "structure_from_the_learned_potential": {"cubic_cell_side_angstrom": 14.155, "positions_angstrom": {"Ge": [[5.244, 3.832, 1.803], [0.168, 7.295, 3.924], [8.7, 11.395, 7.076], [5.385, 5.843, 7.705], [1.569, 4.161, 1.902], [7.001, 12.125, 5.363], [0.46, 13.112, 8.478], [1.956, 8.482, 0.348], [5.199, 7.21, 1.966], [0.326, 1.11, 5.41], [3.305, 12.373, 3.755], [5.457, 6.398, 10.137], [10.696, 10.765, 4.18], [2.933, 8.051, 8.808], [12.525, 4.186, 9.862], [10.019, 4.892, 0.806], [9.882, 13.08, 1.73], [9.491, 13.596, 8.185], [5.064, 1.968, 8.774], [7.494, 10.312, 2.431], [13.916, 8.954, 11.213], [9.487, 12.529, 12.29], [5.767, 3.149, 11.781], [12.346, 4.635, 3.152], [9.043, 5.299, 9.385], [6.264, 0.119, 7.726], [7.903, 7.179, 4.394], [1.298, 5.709, 6.933], [13.953, 11.805, 5.101], [6.297, 11.322, 9.767], [9.817, 1.553, 13.831], [3.481, 0.911, 1.804], [8.744, 4.989, 3.102], [7.194, 0.007, 3.825], [12.925, 7.07, 0.618], [2.386, 3.917, 9.928], [1.498, 11.771, 0.803], [1.571, 10.09, 8.605], [0.568, 5.45, 14.013], [11.768, 5.9, 6.869], [11.754, 0.745, 10.986], [1.172, 11.006, 11.928]], "S": [[4.153, 4.91, 11.257], [11.891, 1.05, 13.192], [13.606, 9.858, 9.079], [3.615, 12.862, 1.327], [5.691, 6.508, 4.003], [4.41, 8.36, 10.444], [1.509, 6.32, 9.203], [5.271, 5.552, 0.431], [10.846, 12.868, 10.478], [5.262, 12.502, 6.823], [2.126, 6.806, 13.121], [3.46, 4.151, 3.152], [2.861, 10.254, 13.47], [0.87, 12.92, 13.07], [13.956, 9.075, 0.701], [9.641, 9.585, 2.62], [12.868, 10.434, 3.674], [7.452, 13.481, 9.482], [12.136, 6.928, 2.869], [9.857, 1.191, 1.853], [9.004, 3.582, 13.429], [10.103, 12.909, 4.012], [8.381, 0.3, 12.703], [0.347, 4.678, 3.89]], "Se": [[2.594, 11.697, 10.052], [3.048, 8.18, 2.432], [5.017, 1.965, 0.353], [7.104, 3.212, 3.115], [13.653, 7.508, 6.289], [7.733, 9.804, 8.474], [12.238, 3.74, 1.012], [6.972, 3.107, 9.585], [6.175, 10.072, 4.366], [0.877, 13.347, 3.637], [4.087, 7.632, 6.759], [10.493, 9.975, 6.35]], "Te": [[7.244, 12.625, 1.352], [4.417, 0.671, 4.25], [3.796, 1.363, 10.918], [7.8, 5.665, 6.765], [11.525, 6.62, 9.588], [11.405, 9.594, 11.784], [13.519, 3.779, 7.421], [11.182, 11.515, 13.982], [3.89, 3.713, 7.191], [2.221, 0.542, 7.199], [8.11, 1.23, 6.34], [10.513, 3.701, 4.663], [10.376, 2.633, 9.807], [0.034, 0.911, 10.245], [12.568, 13.515, 6.489], [10.626, 7.128, 13.579], [6.832, 8.621, 0.613], [1.883, 10.577, 6.093], [7.67, 10.781, 12.06], [7.747, 6.713, 11.24], [0.12, 3.826, 11.972], [1.046, 1.692, 1.268]]}}, "structure_relaxed_by_dft": {"cubic_cell_side_angstrom": 14.216, "positions_angstrom": {"Ge": [[5.252, 3.913, 1.734], [0.072, 7.386, 3.971], [8.715, 11.527, 7.126], [5.376, 5.787, 7.74], [1.564, 4.214, 1.907], [7.022, 12.279, 5.399], [0.516, 13.175, 8.526], [2.049, 8.53, 0.435], [5.303, 7.286, 2.043], [0.425, 1.128, 5.435], [3.334, 12.476, 3.723], [5.454, 6.382, 10.165], [10.732, 10.916, 4.197], [2.965, 8.09, 8.821], [12.479, 3.947, 10.013], [10.109, 4.976, 0.688], [9.887, 13.255, 1.722], [9.358, 13.713, 8.428], [4.961, 1.994, 8.847], [7.517, 10.44, 2.479], [14.1, 8.873, 11.241], [9.542, 12.544, 12.408], [5.679, 3.194, 11.869], [12.411, 4.624, 3.087], [9.082, 5.178, 9.454], [6.171, 0.125, 7.828], [8.065, 7.068, 4.461], [1.278, 5.767, 6.943], [14.008, 11.867, 5.149], [6.265, 11.308, 9.874], [9.849, 1.61, 13.754], [3.419, 0.999, 1.853], [8.834, 4.94, 3.027], [7.225, 0.123, 3.901], [13.023, 7.132, 0.58], [2.331, 3.952, 10.054], [1.522, 11.815, 0.847], [1.586, 10.115, 8.594], [0.651, 5.541, 14.101], [11.826, 5.753, 6.964], [11.779, 0.595, 10.852], [1.219, 10.989, 11.991]], "S": [[4.104, 4.984, 11.363], [11.906, 1.184, 13.004], [13.697, 9.876, 9.153], [3.601, 13.02, 1.328], [5.813, 6.515, 4.059], [4.418, 8.365, 10.492], [1.522, 6.373, 9.226], [5.427, 5.688, 0.439], [10.821, 12.756, 10.489], [5.251, 12.559, 6.85], [2.254, 6.865, 13.247], [3.476, 4.25, 3.112], [2.925, 10.322, 13.615], [0.854, 12.899, 13.132], [14.1, 9.11, 0.789], [9.649, 9.678, 2.683], [12.9, 10.516, 3.7], [7.321, 13.536, 9.647], [12.153, 6.918, 2.807], [9.997, 1.289, 1.74], [9.092, 3.646, 13.331], [10.205, 13.074, 3.988], [8.411, 0.271, 12.718], [0.334, 4.759, 3.862]], "Se": [[2.609, 11.724, 10.078], [3.084, 8.146, 2.535], [4.805, 2.094, 0.258], [7.177, 3.122, 2.818], [13.577, 7.499, 6.351], [7.685, 9.88, 8.413], [12.344, 3.797, 0.908], [6.854, 3.176, 9.646], [6.236, 10.186, 4.447], [0.876, 13.404, 3.662], [4.141, 7.641, 6.791], [10.58, 10.208, 6.418]], "Te": [[7.273, 12.767, 1.399], [4.441, 0.735, 4.276], [3.769, 1.363, 11.049], [7.827, 5.498, 6.816], [11.58, 6.479, 9.671], [11.663, 9.666, 11.906], [13.733, 3.739, 7.613], [11.25, 11.738, 14.206], [3.789, 3.708, 7.225], [2.322, 0.459, 7.23], [8.024, 1.274, 6.463], [10.608, 3.613, 4.595], [10.384, 2.07, 9.256], [0.068, 0.828, 10.379], [12.664, 13.638, 6.528], [10.771, 7.329, 13.509], [6.794, 8.806, 0.622], [1.883, 10.565, 6.064], [7.849, 10.7, 12.093], [7.747, 6.69, 11.255], [0.249, 3.805, 12.175], [0.926, 1.722, 1.51]]}}, "run_times": ["melt and quench on a learned NEP in LAMMPS, and an anneal on PET-MAD-S 1.6, 6 runs (100 atoms): 1,252 to 1,413 s each on 4 vCPUs (AMD EPYC).", "r²SCAN+rVV10 relaxation in VASP, 6 runs (100 atoms): 732 to 1,081 s each on 16 vCPUs (AMD EPYC).", "r²SCAN response to a field in VASP, 3 runs (100 atoms): 1,809 to 3,783 s each on 16 vCPUs (AMD EPYC).", "r²SCAN+rVV10 force constants in VASP, 3 runs (100 atoms): 443 to 677 s each on 16 vCPUs (AMD EPYC).", "r²SCAN+rVV10 elastic constants in VASP, 6 runs (100 atoms): 892 to 2,483 s each on 16 vCPUs (AMD EPYC).", "HSE06 levels in VASP, 4 runs (100 atoms): 186 to 199 s each on 16 vCPUs (AMD EPYC).", "r²SCAN optical spectrum in VASP, 4 runs (100 atoms): 393 to 647 s each on 16 vCPUs (AMD EPYC).", "r²SCAN response to a field in VASP, with no result: 9,086 s on 16 vCPUs (AMD EPYC)."]}